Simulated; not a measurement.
{"material": "amorphous Sc₀.₉B₀.₁O₁.₅ on GaN", "family": "amorphous insulators on GaN and silicon carbide", "design": {"channel": "GaN", "host": "Sc", "guest": "B", "share": 0.1, "nitrogen": 0}, "what": "one periodic stack of amorphous Sc₀.₉B₀.₁O₁.₅ and GaN(0001), with two interfaces", "formula": "Ga120Sc41B5H18N120O78", "method": "Quenched from the melt with the learned potential PET-MAD, and partly relaxed in r²SCAN with the channel's inner planes held. The barriers use this stack's line-up, HSE06 edges for the channel, and dielectric-dependent PBE0 edges for the vibrating glass. The channel is two mirrored halves, whose backs are capped with hydrogen and face each other across a gap.", "check_against_measurements": {"summary": "Barriers for holes were compared with 18 photoemission values from three groups, mostly of simple oxides on GaN. A change of insulator within one group's values was 0.63 eV off, against 1.03 eV for predicting no change, but among the metal oxides alone it was hardly better than predicting no change. Barriers for electrons failed the same check (1.6 eV off, no better than no change), and oxynitrides, the interface's own dipole and the other properties are unchecked.", "properties": {"barrier for holes": {"bar": "missed, with an error in a change of 0.63 eV, where 0.5 was allowed and predicting no change gives 1.03", "least_change_taken_as_resolved": "0.65 eV"}}, "failed": {"barrier for electrons": "an error in a change of 1.63 eV, against a bar of 0.50 and 1.60 for predicting no change"}}, "known_limit": "Against 12 measured cases on GaN and SiC, ten of this method's conduction edges were within about 0.8 eV, as often high as low. MgO's was about 3 eV too low, and that of an oxide of Al and Ti 1.5 eV too high. So a change in the barrier for electrons between insulators was no better than predicting none.", "caveats": ["By our own rule, a cell is partly crystallised if its cations' strongest Bragg peak is over half a perfect crystal's. Glassy ones have 0.15 to 0.4 of it, and some lie between.", "The hybrid's gaps of these glasses can miss those of real films by about 2 eV either way. Silica's is 9.9 eV against a measured 8.9 (Afanas'ev and Stesmans, 2000), and MgO's barriers on GaN are 2.3 eV for holes and 0.1 for electrons, against a measured 1.2 and 2.8 (Supardan and colleagues, 2019)."], "quench_ps": 13.8, "partly_crystallised": false, "strongest_bragg_peak_of_the_cations": 0.277, "barriers_ev": {"electrons": 1.727, "holes": 1.168}, "r2scan_gap_at_one_k_point_ev": 1.719, "largest_force_left_ev_angstrom": 0.065, "structure_from_learned_potential": {"lattice_angstrom": [[9.567, 5.524, 0.0], [-9.567, 5.524, 0.0], [0.0, 0.0, 46.438]], "sites_fractional": [["Ga", 0.0057, 0.5018, 0.6052], ["Ga", 0.1678, 0.8322, 0.6071], ["Ga", 0.9929, 0.9949, 0.6086], ["Ga", 0.1693, 0.3346, 0.606], ["Ga", 0.3404, 0.6708, 0.6018], ["Ga", 0.3341, 0.1654, 0.6066], ["Ga", 0.5002, 0.4986, 0.6043], ["Ga", 0.6649, 0.8353, 0.6026], ["Ga", 0.4985, 0.9941, 0.6045], ["Ga", 0.6679, 0.3291, 0.6024], ["Ga", 0.8341, 0.6651, 0.6034], ["Ga", 0.8394, 0.1673, 0.6027], ["N", 0.1695, 0.6691, 0.5911], ["N", 0.3323, 0.9984, 0.5919], ["N", 0.1635, 0.1622, 0.5934], ["N", 0.3353, 0.4998, 0.5901], ["N", 0.5014, 0.8353, 0.5878], ["N", 0.5003, 0.3304, 0.5903], ["N", 0.6668, 0.6674, 0.5907], ["N", 0.8353, 0.9988, 0.59], ["N", 0.6669, 0.1614, 0.5905], ["N", 0.8363, 0.4983, 0.5904], ["N", 0.0023, 0.8343, 0.5921], ["N", 0.0055, 0.3361, 0.5901], ["Ga", 0.1666, 0.6674, 0.5487], ["Ga", 0.3329, 0.9997, 0.5493], ["Ga", 0.1657, 0.1655, 0.55], ["Ga", 0.3333, 0.4994, 0.5483], ["Ga", 0.5003, 0.8341, 0.5471], ["Ga", 0.4994, 0.3325, 0.5484], ["Ga", 0.6663, 0.6666, 0.5484], ["Ga", 0.8344, 0.9998, 0.5483], ["Ga", 0.6664, 0.1652, 0.5483], ["Ga", 0.8342, 0.4998, 0.5483], ["Ga", 0.0011, 0.8346, 0.5494], ["Ga", 0.0015, 0.3343, 0.5484], ["N", 0.0, 0.5, 0.5345], ["N", 0.1667, 0.8333, 0.5345], ["N", 0.0, 0.0, 0.5345], ["N", 0.1667, 0.3333, 0.5345], ["N", 0.3333, 0.6667, 0.5345], ["N", 0.3333, 0.1667, 0.5345], ["N", 0.5, 0.5, 0.5345], ["N", 0.6667, 0.8333, 0.5345], ["N", 0.5, 0.0, 0.5345], ["N", 0.6667, 0.3333, 0.5345], ["N", 0.8333, 0.6667, 0.5345], ["N", 0.8333, 0.1667, 0.5345], ["Ga", 0.0, 0.5, 0.4923], ["Ga", 0.1667, 0.8333, 0.4923], ["Ga", 0.0, 0.0, 0.4923], ["Ga", 0.1667, 0.3333, 0.4923], ["Ga", 0.3333, 0.6667, 0.4923], ["Ga", 0.3333, 0.1667, 0.4923], ["Ga", 0.5, 0.5, 0.4923], ["Ga", 0.6667, 0.8333, 0.4923], ["Ga", 0.5, 0.0, 0.4923], ["Ga", 0.6667, 0.3333, 0.4923], ["Ga", 0.8333, 0.6667, 0.4923], ["Ga", 0.8333, 0.1667, 0.4923], ["N", 0.1667, 0.6667, 0.4786], ["N", 0.3333, 1.0, 0.4786], ["N", 0.1667, 0.1667, 0.4786], ["N", 0.3333, 0.5, 0.4786], ["N", 0.5, 0.8333, 0.4786], ["N", 0.5, 0.3333, 0.4786], ["N", 0.6667, 0.6667, 0.4786], ["N", 0.8333, 1.0, 0.4786], ["N", 0.6667, 0.1667, 0.4786], ["N", 0.8333, 0.5, 0.4786], ["N", 0.0, 0.8333, 0.4786], ["N", 1.0, 0.3333, 0.4786], ["Ga", 0.1667, 0.6667, 0.4364], ["Ga", 0.3333, 1.0, 0.4364], ["Ga", 0.1667, 0.1667, 0.4364], ["Ga", 0.3333, 0.5, 0.4364], ["Ga", 0.5, 0.8333, 0.4364], ["Ga", 0.5, 0.3333, 0.4364], ["Ga", 0.6667, 0.6667, 0.4364], ["Ga", 0.8333, 1.0, 0.4364], ["Ga", 0.6667, 0.1667, 0.4364], ["Ga", 0.8333, 0.5, 0.4364], ["Ga", 0.0, 0.8333, 0.4364], ["Ga", 1.0, 0.3333, 0.4364], ["N", 0.0, 0.5, 0.4226], ["N", 0.1667, 0.8333, 0.4226], ["N", 0.0, 0.0, 0.4226], ["N", 0.1667, 0.3333, 0.4226], ["N", 0.3333, 0.6667, 0.4226], ["N", 0.3333, 0.1667, 0.4226], ["N", 0.5, 0.5, 0.4226], ["N", 0.6667, 0.8333, 0.4226], ["N", 0.5, 0.0, 0.4226], ["N", 0.6667, 0.3333, 0.4226], ["N", 0.8333, 0.6667, 0.4226], ["N", 0.8333, 0.1667, 0.4226], ["Ga", 0.0, 0.5, 0.3805], ["Ga", 0.1667, 0.8333, 0.3805], ["Ga", 0.0, 0.0, 0.3805], ["Ga", 0.1667, 0.3333, 0.3805], ["Ga", 0.3333, 0.6667, 0.3805], ["Ga", 0.3333, 0.1667, 0.3805], ["Ga", 0.5, 0.5, 0.3805], ["Ga", 0.6667, 0.8333, 0.3805], ["Ga", 0.5, 0.0, 0.3805], ["Ga", 0.6667, 0.3333, 0.3805], ["Ga", 0.8333, 0.6667, 0.3805], ["Ga", 0.8333, 0.1667, 0.3805], ["N", 0.1667, 0.6667, 0.3667], ["N", 0.3333, 1.0, 0.3667], ["N", 0.1667, 0.1667, 0.3667], ["N", 0.3333, 0.5, 0.3667], ["N", 0.5, 0.8333, 0.3667], ["N", 0.5, 0.3333, 0.3667], ["N", 0.6667, 0.6667, 0.3667], ["N", 0.8333, 1.0, 0.3667], ["N", 0.6667, 0.1667, 0.3667], ["N", 0.8333, 0.5, 0.3667], ["N", 0.0, 0.8333, 0.3667], ["N", 1.0, 0.3333, 0.3667], ["H", 0.3333, 1.0, 0.3447], ["H", 0.1667, 0.1667, 0.3447], ["H", 0.3333, 0.5, 0.3447], ["H", 0.5, 0.8333, 0.3447], ["H", 0.6667, 0.6667, 0.3447], ["H", 0.6667, 0.1667, 0.3447], ["H", 0.8333, 0.5, 0.3447], ["H", 0.0, 0.8333, 0.3447], ["H", 1.0, 0.3333, 0.3447], ["Ga", 0.0058, 0.5085, 0.9993], ["Ga", 0.1683, 0.8385, 0.9985], ["Ga", 0.0039, 0.0055, 0.9993], ["Ga", 0.168, 0.3375, 0.0012], ["Ga", 0.333, 0.6723, 0.9993], ["Ga", 0.3331, 0.1705, 0.9982], ["Ga", 0.5071, 0.5107, 0.0011], ["Ga", 0.6671, 0.8402, 0.9999], ["Ga", 0.4973, 0.0026, 0.002], ["Ga", 0.6687, 0.3365, 0.0071], ["Ga", 0.834, 0.6765, 0.9983], ["Ga", 0.8375, 0.1713, 0.0028], ["N", 0.169, 0.674, 0.0139], ["N", 0.3314, 0.005, 0.0139], ["N", 0.1695, 0.1719, 0.0141], ["N", 0.3358, 0.5055, 0.0137], ["N", 0.4993, 0.8362, 0.0141], ["N", 0.5011, 0.338, 0.0132], ["N", 0.6713, 0.6759, 0.0146], ["N", 0.8366, 0.003, 0.0141], ["N", 0.6676, 0.1696, 0.0154], ["N", 0.8353, 0.5073, 0.0124], ["N", 0.0023, 0.8371, 0.0133], ["N", 0.003, 0.3408, 0.0146], ["Ga", 0.1677, 0.6684, 0.0556], ["Ga", 0.332, 0.0001, 0.0557], ["Ga", 0.1668, 0.1668, 0.0558], ["Ga", 0.3334, 0.5011, 0.0558], ["Ga", 0.4998, 0.8327, 0.056], ["Ga", 0.4978, 0.3333, 0.0564], ["Ga", 0.668, 0.6684, 0.0561], ["Ga", 0.8341, 0.9994, 0.056], ["Ga", 0.6666, 0.1655, 0.0574], ["Ga", 0.8359, 0.5033, 0.0561], ["Ga", 0.0009, 0.8341, 0.0553], ["Ga", 0.0011, 0.3349, 0.0563], ["N", 0.0, 0.5, 0.0697], ["N", 0.1667, 0.8333, 0.0697], ["N", 0.0, 0.0, 0.0697], ["N", 0.1667, 0.3333, 0.0697], ["N", 0.3333, 0.6667, 0.0697], ["N", 0.3333, 0.1667, 0.0697], ["N", 0.5, 0.5, 0.0697], ["N", 0.6667, 0.8333, 0.0697], ["N", 0.5, 0.0, 0.0697], ["N", 0.6667, 0.3333, 0.0697], ["N", 0.8333, 0.6667, 0.0697], ["N", 0.8333, 0.1667, 0.0697], ["Ga", 0.0, 0.5, 0.1119], ["Ga", 0.1667, 0.8333, 0.1119], ["Ga", 0.0, 0.0, 0.1119], ["Ga", 0.1667, 0.3333, 0.1119], ["Ga", 0.3333, 0.6667, 0.1119], ["Ga", 0.3333, 0.1667, 0.1119], ["Ga", 0.5, 0.5, 0.1119], ["Ga", 0.6667, 0.8333, 0.1119], ["Ga", 0.5, 0.0, 0.1119], ["Ga", 0.6667, 0.3333, 0.1119], ["Ga", 0.8333, 0.6667, 0.1119], ["Ga", 0.8333, 0.1667, 0.1119], ["N", 0.1667, 0.6667, 0.1256], ["N", 0.3333, 1.0, 0.1256], ["N", 0.1667, 0.1667, 0.1256], ["N", 0.3333, 0.5, 0.1256], ["N", 0.5, 0.8333, 0.1256], ["N", 0.5, 0.3333, 0.1256], ["N", 0.6667, 0.6667, 0.1256], ["N", 0.8333, 1.0, 0.1256], ["N", 0.6667, 0.1667, 0.1256], ["N", 0.8333, 0.5, 0.1256], ["N", 0.0, 0.8333, 0.1256], ["N", 1.0, 0.3333, 0.1256], ["Ga", 0.1667, 0.6667, 0.1678], ["Ga", 0.3333, 1.0, 0.1678], ["Ga", 0.1667, 0.1667, 0.1678], ["Ga", 0.3333, 0.5, 0.1678], ["Ga", 0.5, 0.8333, 0.1678], ["Ga", 0.5, 0.3333, 0.1678], ["Ga", 0.6667, 0.6667, 0.1678], ["Ga", 0.8333, 1.0, 0.1678], ["Ga", 0.6667, 0.1667, 0.1678], ["Ga", 0.8333, 0.5, 0.1678], ["Ga", 0.0, 0.8333, 0.1678], ["Ga", 1.0, 0.3333, 0.1678], ["N", 0.0, 0.5, 0.1816], ["N", 0.1667, 0.8333, 0.1816], ["N", 0.0, 0.0, 0.1816], ["N", 0.1667, 0.3333, 0.1816], ["N", 0.3333, 0.6667, 0.1816], ["N", 0.3333, 0.1667, 0.1816], ["N", 0.5, 0.5, 0.1816], ["N", 0.6667, 0.8333, 0.1816], ["N", 0.5, 0.0, 0.1816], ["N", 0.6667, 0.3333, 0.1816], ["N", 0.8333, 0.6667, 0.1816], ["N", 0.8333, 0.1667, 0.1816], ["Ga", 0.0, 0.5, 0.2237], ["Ga", 0.1667, 0.8333, 0.2237], ["Ga", 0.0, 0.0, 0.2237], ["Ga", 0.1667, 0.3333, 0.2237], ["Ga", 0.3333, 0.6667, 0.2237], ["Ga", 0.3333, 0.1667, 0.2237], ["Ga", 0.5, 0.5, 0.2237], ["Ga", 0.6667, 0.8333, 0.2237], ["Ga", 0.5, 0.0, 0.2237], ["Ga", 0.6667, 0.3333, 0.2237], ["Ga", 0.8333, 0.6667, 0.2237], ["Ga", 0.8333, 0.1667, 0.2237], ["N", 0.1667, 0.6667, 0.2375], ["N", 0.3333, 1.0, 0.2375], ["N", 0.1667, 0.1667, 0.2375], ["N", 0.3333, 0.5, 0.2375], ["N", 0.5, 0.8333, 0.2375], ["N", 0.5, 0.3333, 0.2375], ["N", 0.6667, 0.6667, 0.2375], ["N", 0.8333, 1.0, 0.2375], ["N", 0.6667, 0.1667, 0.2375], ["N", 0.8333, 0.5, 0.2375], ["N", 0.0, 0.8333, 0.2375], ["N", 1.0, 0.3333, 0.2375], ["H", 0.3333, 1.0, 0.2595], ["H", 0.1667, 0.1667, 0.2595], ["H", 0.3333, 0.5, 0.2595], ["H", 0.5, 0.8333, 0.2595], ["H", 0.6667, 0.6667, 0.2595], ["H", 0.6667, 0.1667, 0.2595], ["H", 0.8333, 0.5, 0.2595], ["H", 0.0, 0.8333, 0.2595], ["H", 1.0, 0.3333, 0.2595], ["O", 0.8692, 0.1812, 0.6421], ["Sc", 0.5688, 0.8673, 0.7692], ["O", 0.3557, 0.0182, 0.704], ["Sc", 0.6616, 0.4761, 0.6622], ["O", 0.3036, 0.374, 0.9087], ["O", 0.0046, 0.1967, 0.9136], ["Sc", 0.0835, 0.295, 0.7236], ["Sc", 0.1288, 0.3355, 0.8784], ["O", 0.5084, 0.8194, 0.6832], ["Sc", 0.6484, 0.4288, 0.7245], ["Sc", 0.2294, 0.5378, 0.6659], ["O", 0.6606, 0.8617, 0.9603], ["Sc", 0.9822, 0.339, 0.9394], ["Sc", 0.6431, 0.6202, 0.7784], ["O", 0.0235, 0.5183, 0.9604], ["O", 0.4841, 0.9784, 0.789], ["O", 0.2153, 0.408, 0.7588], ["Sc", 0.3537, 0.5123, 0.9436], ["Sc", 0.8823, 0.0223, 0.8862], ["Sc", 0.0177, 0.7946, 0.8243], ["O", 0.3541, 0.1719, 0.6463], ["O", 0.6466, 0.7496, 0.7466], ["O", 0.6876, 0.1454, 0.6838], ["B", 0.6879, 0.2512, 0.901], ["O", 0.5179, 0.3168, 0.6908], ["Sc", 0.2295, 0.5942, 0.7656], ["O", 0.1717, 0.8401, 0.9579], ["O", 0.518, 0.461, 0.7484], ["O", 0.6953, 0.5984, 0.6974], ["Sc", 0.3612, 0.0233, 0.9343], ["O", 0.6784, 0.3169, 0.6429], ["Sc", 0.1775, 0.0318, 0.8664], ["O", 0.129, 0.828, 0.7876], ["Sc", 0.9283, 0.456, 0.8821], ["O", 0.0715, 0.4254, 0.6965], ["O", 0.0953, 0.1485, 0.8683], ["O", 0.7647, 0.8538, 0.6945], ["O", 0.7564, 0.292, 0.8064], ["O", 0.0325, 0.7565, 0.6925], ["O", 0.9956, 0.9066, 0.7364], ["O", 0.2081, 0.3664, 0.645], ["O", 0.2436, 0.9374, 0.8376], ["O", 0.8107, 0.0313, 0.8456], ["O", 0.6902, 0.9814, 0.9021], ["O", 0.6179, 0.7763, 0.8065], ["Sc", 0.5075, 0.9308, 0.8824], ["Sc", 0.1981, 0.0537, 0.7192], ["Sc", 0.9702, 0.7431, 0.7599], ["O", 0.8183, 0.4303, 0.6992], ["Sc", 0.9999, 0.8496, 0.9348], ["O", 0.0332, 0.0169, 0.9601], ["Sc", 0.8317, 0.9322, 0.8102], ["O", 0.4801, 0.9595, 0.6449], ["B", 0.1392, 0.7707, 0.6733], ["O", 0.0495, 0.6007, 0.7522], ["O", 0.8062, 0.3202, 0.9185], ["O", 0.8463, 0.8548, 0.912], ["O", 0.1934, 0.2112, 0.7025], ["O", 0.4274, 0.7754, 0.8549], ["O", 0.5662, 0.137, 0.911], ["O", 0.9638, 0.3319, 0.8588], ["Sc", 0.3803, 0.8768, 0.8245], ["Sc", 0.1719, 0.1776, 0.9349], ["O", 0.4931, 0.6043, 0.9072], ["O", 0.0009, 0.845, 0.8692], ["Sc", 0.6784, 0.7245, 0.9352], ["O", 0.1053, 0.4892, 0.9071], ["O", 0.3705, 0.5167, 0.6917], ["O", 0.3475, 0.4867, 0.864], ["O", 0.8184, 0.6459, 0.643], ["B", 0.3937, 0.4932, 0.8912], ["O", 0.7982, 0.9996, 0.7744], ["Sc", 0.7482, 0.1788, 0.7245], ["O", 0.926, 0.3158, 0.7476], ["Sc", 0.5608, 0.6738, 0.7046], ["O", 0.3334, 0.1736, 0.9587], ["O", 0.0514, 0.9946, 0.8185], ["O", 0.506, 0.4789, 0.6436], ["Sc", 0.017, 0.5637, 0.7087], ["O", 0.1951, 0.0291, 0.911], ["O", 0.3178, 0.6594, 0.9593], ["Sc", 0.6688, 0.0397, 0.9414], ["O", 0.9356, 0.9597, 0.6477], ["O", 0.6365, 0.8638, 0.641], ["O", 0.3108, 0.674, 0.8039], ["O", 0.0116, 0.6945, 0.9064], ["O", 0.2128, 0.7128, 0.6868], ["Sc", 0.5613, 0.1823, 0.7891], ["O", 0.2372, 0.1387, 0.7577], ["Sc", 0.4925, 0.1379, 0.6691], ["Sc", 0.7563, 0.1871, 0.8421], ["Sc", 0.3407, 0.3329, 0.6705], ["O", 0.8329, 0.1791, 0.9639], ["O", 0.8313, 0.7095, 0.9594], ["O", 0.502, 0.0203, 0.9631], ["Sc", 0.8522, 0.4089, 0.7701], ["O", 0.4646, 0.5004, 0.8019], ["O", 0.972, 0.629, 0.8568], ["O", 0.7151, 0.3042, 0.8735], ["Sc", 0.179, 0.6821, 0.9319], ["O", 0.8512, 0.7475, 0.7983], ["O", 0.3829, 0.7389, 0.7438], ["O", 0.3425, 0.8565, 0.9117], ["O", 0.1507, 0.8271, 0.6473], ["O", 0.525, 0.5473, 0.9624], ["O", 0.1722, 0.3417, 0.9609], ["Sc", 0.4373, 0.633, 0.8278], ["O", 0.0222, 0.497, 0.645], ["O", 0.895, 0.1186, 0.7114], ["O", 0.7893, 0.555, 0.7593], ["O", 0.379, 0.7022, 0.641], ["O", 0.4083, 0.2136, 0.8006], ["O", 0.6591, 0.2741, 0.7513], ["B", 0.9962, 0.7241, 0.8783], ["Sc", 0.221, 0.0393, 0.7947], ["Sc", 0.8832, 0.7914, 0.6726], ["O", 0.5475, 0.0493, 0.8469], ["Sc", 0.4152, 0.8748, 0.7118], ["O", 0.6051, 0.9855, 0.7341], ["Sc", 0.8525, 0.3301, 0.6631], ["Sc", 0.7865, 0.0154, 0.6685], ["Sc", 0.3573, 0.3492, 0.7721], ["Sc", 0.8308, 0.9396, 0.7343], ["B", 0.4977, 0.834, 0.6519]]}, "structure_after_r2scan": {"lattice_angstrom": [[9.567, 5.524, 0.0], [-9.567, 5.524, 0.0], [0.0, 0.0, 46.438]], "sites_fractional": [["Ga", 0.003, 0.4985, 0.6048], ["Ga", 0.1665, 0.8294, 0.6063], ["Ga", 0.9898, 0.9908, 0.6086], ["Ga", 0.1673, 0.3314, 0.6054], ["Ga", 0.3378, 0.6675, 0.6013], ["Ga", 0.3327, 0.1625, 0.606], ["Ga", 0.4983, 0.4952, 0.6043], ["Ga", 0.6626, 0.8325, 0.6025], ["Ga", 0.4968, 0.9914, 0.6042], ["Ga", 0.6658, 0.3261, 0.6025], ["Ga", 0.8316, 0.6621, 0.6035], ["Ga", 0.837, 0.1642, 0.6027], ["N", 0.1673, 0.6658, 0.5907], ["N", 0.3312, 0.9958, 0.5914], ["N", 0.1613, 0.1589, 0.5932], ["N", 0.3338, 0.4971, 0.5899], ["N", 0.4995, 0.8327, 0.5877], ["N", 0.4989, 0.328, 0.5901], ["N", 0.6648, 0.6648, 0.5907], ["N", 0.833, 0.9959, 0.59], ["N", 0.6651, 0.1588, 0.5903], ["N", 0.8341, 0.4959, 0.5904], ["N", 0.0002, 0.8311, 0.5921], ["N", 0.0032, 0.3327, 0.59], ["Ga", 0.1663, 0.667, 0.5486], ["Ga", 0.3329, 0.9995, 0.5491], ["Ga", 0.1653, 0.165, 0.55], ["Ga", 0.3333, 0.4991, 0.5483], ["Ga", 0.5002, 0.8339, 0.547], ["Ga", 0.4994, 0.3324, 0.5484], ["Ga", 0.6661, 0.6663, 0.5485], ["Ga", 0.8342, 0.9995, 0.5484], ["Ga", 0.6662, 0.165, 0.5483], ["Ga", 0.8339, 0.4996, 0.5484], ["Ga", 0.0006, 0.8342, 0.5494], ["Ga", 0.0013, 0.3339, 0.5484], ["N", 0.0, 0.5, 0.5345], ["N", 0.1667, 0.8333, 0.5345], ["N", 0.0, 0.0, 0.5345], ["N", 0.1667, 0.3333, 0.5345], ["N", 0.3333, 0.6667, 0.5345], ["N", 0.3333, 0.1667, 0.5345], ["N", 0.5, 0.5, 0.5345], ["N", 0.6667, 0.8333, 0.5345], ["N", 0.5, 0.0, 0.5345], ["N", 0.6667, 0.3333, 0.5345], ["N", 0.8333, 0.6667, 0.5345], ["N", 0.8333, 0.1667, 0.5345], ["Ga", 0.0, 0.5, 0.4923], ["Ga", 0.1667, 0.8333, 0.4923], ["Ga", 0.0, 0.0, 0.4923], ["Ga", 0.1667, 0.3333, 0.4923], ["Ga", 0.3333, 0.6667, 0.4923], ["Ga", 0.3333, 0.1667, 0.4923], ["Ga", 0.5, 0.5, 0.4923], ["Ga", 0.6667, 0.8333, 0.4923], ["Ga", 0.5, 0.0, 0.4923], ["Ga", 0.6667, 0.3333, 0.4923], ["Ga", 0.8333, 0.6667, 0.4923], ["Ga", 0.8333, 0.1667, 0.4923], ["N", 0.1667, 0.6667, 0.4786], ["N", 0.3333, 1.0, 0.4786], ["N", 0.1667, 0.1667, 0.4786], ["N", 0.3333, 0.5, 0.4786], ["N", 0.5, 0.8333, 0.4786], ["N", 0.5, 0.3333, 0.4786], ["N", 0.6667, 0.6667, 0.4786], ["N", 0.8333, 1.0, 0.4786], ["N", 0.6667, 0.1667, 0.4786], ["N", 0.8333, 0.5, 0.4786], ["N", 0.0, 0.8333, 0.4786], ["N", 1.0, 0.3333, 0.4786], ["Ga", 0.1667, 0.6667, 0.4364], ["Ga", 0.3333, 1.0, 0.4364], ["Ga", 0.1667, 0.1667, 0.4364], ["Ga", 0.3333, 0.5, 0.4364], ["Ga", 0.5, 0.8333, 0.4364], ["Ga", 0.5, 0.3333, 0.4364], ["Ga", 0.6667, 0.6667, 0.4364], ["Ga", 0.8333, 1.0, 0.4364], ["Ga", 0.6667, 0.1667, 0.4364], ["Ga", 0.8333, 0.5, 0.4364], ["Ga", 0.0, 0.8333, 0.4364], ["Ga", 1.0, 0.3333, 0.4364], ["N", 0.0, 0.5, 0.4226], ["N", 0.1667, 0.8333, 0.4226], ["N", 0.0, 0.0, 0.4226], ["N", 0.1667, 0.3333, 0.4226], ["N", 0.3333, 0.6667, 0.4226], ["N", 0.3333, 0.1667, 0.4226], ["N", 0.5, 0.5, 0.4226], ["N", 0.6667, 0.8333, 0.4226], ["N", 0.5, 0.0, 0.4226], ["N", 0.6667, 0.3333, 0.4226], ["N", 0.8333, 0.6667, 0.4226], ["N", 0.8333, 0.1667, 0.4226], ["Ga", 0.0, 0.5, 0.3805], ["Ga", 0.1667, 0.8333, 0.3805], ["Ga", 0.0, 0.0, 0.3805], ["Ga", 0.1667, 0.3333, 0.3805], ["Ga", 0.3333, 0.6667, 0.3805], ["Ga", 0.3333, 0.1667, 0.3805], ["Ga", 0.5, 0.5, 0.3805], ["Ga", 0.6667, 0.8333, 0.3805], ["Ga", 0.5, 0.0, 0.3805], ["Ga", 0.6667, 0.3333, 0.3805], ["Ga", 0.8333, 0.6667, 0.3805], ["Ga", 0.8333, 0.1667, 0.3805], ["N", 0.1667, 0.6667, 0.3667], ["N", 0.3333, 1.0, 0.3667], ["N", 0.1667, 0.1667, 0.3667], ["N", 0.3333, 0.5, 0.3667], ["N", 0.5, 0.8333, 0.3667], ["N", 0.5, 0.3333, 0.3667], ["N", 0.6667, 0.6667, 0.3667], ["N", 0.8333, 1.0, 0.3667], ["N", 0.6667, 0.1667, 0.3667], ["N", 0.8333, 0.5, 0.3667], ["N", 0.0, 0.8333, 0.3667], ["N", 1.0, 0.3333, 0.3667], ["H", 0.3333, 1.0, 0.3447], ["H", 0.1667, 0.1667, 0.3447], ["H", 0.3333, 0.5, 0.3447], ["H", 0.5, 0.8333, 0.3447], ["H", 0.6667, 0.6667, 0.3447], ["H", 0.6667, 0.1667, 0.3447], ["H", 0.8333, 0.5, 0.3447], ["H", 0.0, 0.8333, 0.3447], ["H", 1.0, 0.3333, 0.3447], ["Ga", 0.0042, 0.5062, 0.9989], ["Ga", 0.1669, 0.8362, 0.9981], ["Ga", 0.0026, 0.0035, 0.9989], ["Ga", 0.1668, 0.3354, 0.0009], ["Ga", 0.332, 0.6706, 0.9988], ["Ga", 0.3321, 0.1684, 0.9979], ["Ga", 0.5062, 0.5092, 0.0008], ["Ga", 0.6663, 0.8394, 0.9994], ["Ga", 0.4964, 0.0013, 0.0013], ["Ga", 0.6678, 0.3354, 0.0068], ["Ga", 0.8327, 0.6747, 0.998], ["Ga", 0.8363, 0.1692, 0.0027], ["N", 0.1681, 0.6721, 0.0135], ["N", 0.3305, 0.003, 0.0136], ["N", 0.1685, 0.1699, 0.0138], ["N", 0.3349, 0.5041, 0.0134], ["N", 0.4984, 0.8349, 0.0138], ["N", 0.5, 0.3365, 0.0131], ["N", 0.6703, 0.6749, 0.0142], ["N", 0.8358, 0.0012, 0.014], ["N", 0.6665, 0.1682, 0.0151], ["N", 0.8346, 0.5061, 0.0124], ["N", 0.0014, 0.8355, 0.013], ["N", 0.0022, 0.3392, 0.0144], ["Ga", 0.1676, 0.6683, 0.0554], ["Ga", 0.3318, 0.9999, 0.0555], ["Ga", 0.1666, 0.1666, 0.0555], ["Ga", 0.3332, 0.501, 0.0556], ["Ga", 0.4996, 0.8326, 0.0557], ["Ga", 0.4976, 0.3331, 0.0562], ["Ga", 0.6679, 0.6685, 0.0558], ["Ga", 0.834, 0.999, 0.0559], ["Ga", 0.6663, 0.1653, 0.0572], ["Ga", 0.8359, 0.5033, 0.0559], ["Ga", 0.0008, 0.8339, 0.0551], ["Ga", 0.0011, 0.3348, 0.0561], ["N", 0.0, 0.5, 0.0697], ["N", 0.1667, 0.8333, 0.0697], ["N", 0.0, 0.0, 0.0697], ["N", 0.1667, 0.3333, 0.0697], ["N", 0.3333, 0.6667, 0.0697], ["N", 0.3333, 0.1667, 0.0697], ["N", 0.5, 0.5, 0.0697], ["N", 0.6667, 0.8333, 0.0697], ["N", 0.5, 0.0, 0.0697], ["N", 0.6667, 0.3333, 0.0697], ["N", 0.8333, 0.6667, 0.0697], ["N", 0.8333, 0.1667, 0.0697], ["Ga", 0.0, 0.5, 0.1119], ["Ga", 0.1667, 0.8333, 0.1119], ["Ga", 0.0, 0.0, 0.1119], ["Ga", 0.1667, 0.3333, 0.1119], ["Ga", 0.3333, 0.6667, 0.1119], ["Ga", 0.3333, 0.1667, 0.1119], ["Ga", 0.5, 0.5, 0.1119], ["Ga", 0.6667, 0.8333, 0.1119], ["Ga", 0.5, 0.0, 0.1119], ["Ga", 0.6667, 0.3333, 0.1119], ["Ga", 0.8333, 0.6667, 0.1119], ["Ga", 0.8333, 0.1667, 0.1119], ["N", 0.1667, 0.6667, 0.1256], ["N", 0.3333, 1.0, 0.1256], ["N", 0.1667, 0.1667, 0.1256], ["N", 0.3333, 0.5, 0.1256], ["N", 0.5, 0.8333, 0.1256], ["N", 0.5, 0.3333, 0.1256], ["N", 0.6667, 0.6667, 0.1256], ["N", 0.8333, 1.0, 0.1256], ["N", 0.6667, 0.1667, 0.1256], ["N", 0.8333, 0.5, 0.1256], ["N", 0.0, 0.8333, 0.1256], ["N", 1.0, 0.3333, 0.1256], ["Ga", 0.1667, 0.6667, 0.1678], ["Ga", 0.3333, 1.0, 0.1678], ["Ga", 0.1667, 0.1667, 0.1678], ["Ga", 0.3333, 0.5, 0.1678], ["Ga", 0.5, 0.8333, 0.1678], ["Ga", 0.5, 0.3333, 0.1678], ["Ga", 0.6667, 0.6667, 0.1678], ["Ga", 0.8333, 1.0, 0.1678], ["Ga", 0.6667, 0.1667, 0.1678], ["Ga", 0.8333, 0.5, 0.1678], ["Ga", 0.0, 0.8333, 0.1678], ["Ga", 1.0, 0.3333, 0.1678], ["N", 0.0, 0.5, 0.1816], ["N", 0.1667, 0.8333, 0.1816], ["N", 0.0, 0.0, 0.1816], ["N", 0.1667, 0.3333, 0.1816], ["N", 0.3333, 0.6667, 0.1816], ["N", 0.3333, 0.1667, 0.1816], ["N", 0.5, 0.5, 0.1816], ["N", 0.6667, 0.8333, 0.1816], ["N", 0.5, 0.0, 0.1816], ["N", 0.6667, 0.3333, 0.1816], ["N", 0.8333, 0.6667, 0.1816], ["N", 0.8333, 0.1667, 0.1816], ["Ga", 0.0, 0.5, 0.2237], ["Ga", 0.1667, 0.8333, 0.2237], ["Ga", 0.0, 0.0, 0.2237], ["Ga", 0.1667, 0.3333, 0.2237], ["Ga", 0.3333, 0.6667, 0.2237], ["Ga", 0.3333, 0.1667, 0.2237], ["Ga", 0.5, 0.5, 0.2237], ["Ga", 0.6667, 0.8333, 0.2237], ["Ga", 0.5, 0.0, 0.2237], ["Ga", 0.6667, 0.3333, 0.2237], ["Ga", 0.8333, 0.6667, 0.2237], ["Ga", 0.8333, 0.1667, 0.2237], ["N", 0.1667, 0.6667, 0.2375], ["N", 0.3333, 1.0, 0.2375], ["N", 0.1667, 0.1667, 0.2375], ["N", 0.3333, 0.5, 0.2375], ["N", 0.5, 0.8333, 0.2375], ["N", 0.5, 0.3333, 0.2375], ["N", 0.6667, 0.6667, 0.2375], ["N", 0.8333, 1.0, 0.2375], ["N", 0.6667, 0.1667, 0.2375], ["N", 0.8333, 0.5, 0.2375], ["N", 0.0, 0.8333, 0.2375], ["N", 1.0, 0.3333, 0.2375], ["H", 0.3333, 1.0, 0.2595], ["H", 0.1667, 0.1667, 0.2595], ["H", 0.3333, 0.5, 0.2595], ["H", 0.5, 0.8333, 0.2595], ["H", 0.6667, 0.6667, 0.2595], ["H", 0.6667, 0.1667, 0.2595], ["H", 0.8333, 0.5, 0.2595], ["H", 0.0, 0.8333, 0.2595], ["H", 1.0, 0.3333, 0.2595], ["O", 0.8606, 0.1733, 0.642], ["Sc", 0.5544, 0.8495, 0.7692], ["O", 0.3455, 0.007, 0.7037], ["Sc", 0.6588, 0.4687, 0.6627], ["O", 0.2998, 0.366, 0.9087], ["O", 0.0025, 0.1894, 0.9132], ["Sc", 0.0735, 0.2841, 0.7229], ["Sc", 0.1247, 0.3264, 0.8783], ["O", 0.4988, 0.8114, 0.6828], ["Sc", 0.6384, 0.4172, 0.7243], ["Sc", 0.2239, 0.5303, 0.6656], ["O", 0.6587, 0.8582, 0.9597], ["Sc", 0.9796, 0.3302, 0.9395], ["Sc", 0.6308, 0.6041, 0.7785], ["O", 0.018, 0.5108, 0.9599], ["O", 0.4702, 0.9651, 0.7877], ["O", 0.2053, 0.3972, 0.7575], ["Sc", 0.3498, 0.5062, 0.9433], ["Sc", 0.8758, 0.0144, 0.8858], ["Sc", 0.0071, 0.7809, 0.8241], ["O", 0.3512, 0.1653, 0.6456], ["O", 0.6351, 0.7337, 0.7467], ["O", 0.6826, 0.14, 0.6845], ["B", 0.68, 0.2391, 0.9006], ["O", 0.5108, 0.3072, 0.6904], ["Sc", 0.2182, 0.5813, 0.7654], ["O", 0.1684, 0.8345, 0.9575], ["O", 0.5059, 0.4445, 0.7484], ["O", 0.6833, 0.5893, 0.6976], ["Sc", 0.3543, 0.0141, 0.9341], ["O", 0.6761, 0.311, 0.6426], ["Sc", 0.168, 0.0202, 0.8657], ["O", 0.1174, 0.8148, 0.7874], ["Sc", 0.9221, 0.4449, 0.8825], ["O", 0.0588, 0.4146, 0.6955], ["O", 0.0888, 0.1398, 0.8672], ["O", 0.7512, 0.8433, 0.6942], ["O", 0.7509, 0.2774, 0.8059], ["O", 0.0284, 0.7517, 0.6906], ["O", 0.9813, 0.8877, 0.7349], ["O", 0.2038, 0.3601, 0.6443], ["O", 0.2359, 0.9277, 0.8369], ["O", 0.8048, 0.021, 0.8454], ["O", 0.6853, 0.977, 0.9014], ["O", 0.608, 0.762, 0.8062], ["Sc", 0.4995, 0.9213, 0.882], ["Sc", 0.1862, 0.0406, 0.719], ["Sc", 0.957, 0.729, 0.7601], ["O", 0.8116, 0.4331, 0.6974], ["Sc", 0.9948, 0.843, 0.9343], ["O", 0.0282, 0.0102, 0.9597], ["Sc", 0.8209, 0.9178, 0.8101], ["O", 0.4764, 0.9545, 0.6443], ["B", 0.1364, 0.7651, 0.6722], ["O", 0.039, 0.5898, 0.7514], ["O", 0.7977, 0.2988, 0.9183], ["O", 0.8405, 0.8459, 0.9114], ["O", 0.1845, 0.1991, 0.7018], ["O", 0.4201, 0.766, 0.8547], ["O", 0.5549, 0.1273, 0.9096], ["O", 0.9586, 0.322, 0.859], ["Sc", 0.3729, 0.8666, 0.8241], ["Sc", 0.1685, 0.1704, 0.9349], ["O", 0.4888, 0.5972, 0.9068], ["O", 0.9935, 0.8324, 0.869], ["Sc", 0.6742, 0.7178, 0.9353], ["O", 0.1008, 0.4807, 0.9071], ["O", 0.3626, 0.5069, 0.6909], ["O", 0.3426, 0.4766, 0.864], ["O", 0.8127, 0.6406, 0.6429], ["B", 0.3885, 0.4848, 0.8913], ["O", 0.7862, 0.9847, 0.7743], ["Sc", 0.7371, 0.16, 0.7254], ["O", 0.9173, 0.3052, 0.7467], ["Sc", 0.5504, 0.6647, 0.7048], ["O", 0.3297, 0.167, 0.9584], ["O", 0.0402, 0.9795, 0.8185], ["O", 0.5024, 0.4698, 0.6432], ["Sc", 0.0099, 0.5581, 0.7079], ["O", 0.1872, 0.021, 0.9107], ["O", 0.3145, 0.6538, 0.9588], ["Sc", 0.6678, 0.0383, 0.9408], ["O", 0.9273, 0.9504, 0.6474], ["O", 0.6303, 0.8571, 0.6408], ["O", 0.3076, 0.6674, 0.803], ["O", 0.0052, 0.6846, 0.9065], ["O", 0.2065, 0.7041, 0.6862], ["Sc", 0.5529, 0.1695, 0.7893], ["O", 0.2193, 0.1229, 0.7577], ["Sc", 0.4855, 0.1293, 0.6694], ["Sc", 0.7516, 0.1775, 0.842], ["Sc", 0.3346, 0.3236, 0.6702], ["O", 0.8326, 0.1713, 0.9639], ["O", 0.8275, 0.7022, 0.9589], ["O", 0.5, 0.0163, 0.9624], ["Sc", 0.842, 0.3956, 0.7695], ["O", 0.4498, 0.4872, 0.8014], ["O", 0.9656, 0.6164, 0.8569], ["O", 0.7102, 0.2968, 0.8734], ["Sc", 0.1725, 0.6735, 0.9317], ["O", 0.8408, 0.734, 0.798], ["O", 0.3713, 0.7218, 0.7428], ["O", 0.3327, 0.8479, 0.911], ["O", 0.1558, 0.8229, 0.6462], ["O", 0.5213, 0.5411, 0.9619], ["O", 0.1689, 0.336, 0.9605], ["Sc", 0.4293, 0.6218, 0.8277], ["O", 0.0173, 0.4902, 0.6443], ["O", 0.8859, 0.1049, 0.7114], ["O", 0.7773, 0.5408, 0.7591], ["O", 0.3729, 0.6956, 0.6405], ["O", 0.3989, 0.2007, 0.7992], ["O", 0.6503, 0.2601, 0.7509], ["B", 0.9889, 0.7121, 0.8783], ["Sc", 0.2109, 0.0262, 0.7946], ["Sc", 0.873, 0.7833, 0.6731], ["O", 0.5426, 0.0391, 0.8457], ["Sc", 0.4027, 0.8617, 0.7117], ["O", 0.5952, 0.9653, 0.7336], ["Sc", 0.8507, 0.325, 0.6637], ["Sc", 0.7774, 0.0076, 0.6687], ["Sc", 0.3434, 0.3345, 0.7719], ["Sc", 0.8185, 0.9242, 0.7343], ["B", 0.4909, 0.8273, 0.6517]]}, "definitions": "The barrier for holes is the channel's valence edge less the insulator's, and that for electrons is the insulator's conduction edge less the channel's. By our own rule, the glass's valence edge passes over one filled level for every 20 anions, which in oxides usually puts it 0.2 to 0.7 eV under the highest, and with nitrogen can put it further. Its conduction edge passes over up to as many empty levels that are spread over fewer than ten atoms.", "run_times": ["r²SCAN and HSE06 on the channel's crystal (4 atoms): 11 s on 16 vCPUs (Intel Xeon).", "melt, quench and vibrations of the glass with PET-MAD, 6 runs (105 atoms): 1,580 to 1,895 s each on 4 vCPUs (AMD EPYC).", "r²SCAN relaxation of the glass in the DFT code, 6 runs (105 atoms): 182 to 604 s each on 16 vCPUs (AMD EPYC, Intel Xeon).", "levels of the glass in the DFT code, once with HSE06 and twice with dielectric-dependent PBE0, 6 runs (105 atoms): 257 to 541 s each on 16 vCPUs (AMD EPYC, Intel Xeon).", "melt and quench of the insulator on the channel with PET-MAD, 10 runs (292 atoms): 685 to 6,775 s each on 16 vCPUs (AMD EPYC, Intel Xeon).", "r²SCAN relaxation of the stack in the DFT code, 10 runs (382 atoms): 369 to 1,511 s each on 16 vCPUs (AMD EPYC, Intel Xeon)."]}